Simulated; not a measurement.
{"formula": "Ca5Mn3Cl16", "space_group": "Cm", "property": "magnetic ground state among collinear orders", "method": {"name": "r²SCAN+U+rVV10 (U = 1.7 eV on Mn)", "program": "dft", "known_error": "On oxides and halides with a U in our tests, it told rightly whether a magnet has a net moment or is an antiferromagnet in 158 of 184, missed measured ordered moments by 0.3 μB on average, and gave an order to 10 of 11 that really have none. Its competing phases and elements may have used any of our builds. Put on one zero, their energies agreed within 0.13 meV per atom in nine of ten, but about one magnetic run in fifty ended in another state."}, "notes": ["The moments are spins alone, and a site's is that within a sphere whose radius is about 0.4 of its atom's shortest bond.", "A label such as Mn1 counts that element's sites, in the structure's order.", "In our tests on five chlorides and bromides, the gap in r²SCAN with a U was up to 1.5 eV too narrow."], "caution": "Some of these results are doubtful; see the notes after them.", "structure": {"cell": {"a": 13.392, "b": 7.713, "c": 12.263, "beta": 91.43}, "sites": [["Ca", "2a", 0, 0, 0], ["Ca", "2a", 0.1726, 0, 0.7364], ["Ca", "2a", 0.5043, 0, 0.2297], ["Ca", "4b", 0.4168, 0.2494, 0.5003], ["Mn", "2a", 0.6648, 0, 0.4994], ["Mn", "4b", 0.249, 0.2487, 0.0017], ["Cl", "2a", 0.1766, 0, 0.1164], ["Cl", "2a", 0.3252, 0, 0.8881], ["Cl", "2a", 0.3442, 0, 0.3672], ["Cl", "2a", 0.5115, 0, 0.6201], ["Cl", "2a", 0.6742, 0, 0.1122], ["Cl", "2a", 0.8211, 0, 0.3842], ["Cl", "2a", 0.8215, 0, 0.8894], ["Cl", "2a", 0.9944, 0, 0.63], ["Cl", "4b", 0.0842, 0.2681, 0.3775], ["Cl", "4b", 0.0956, 0.2401, 0.8779], ["Cl", "4b", 0.2474, 0.2636, 0.6176], ["Cl", "4b", 0.4069, 0.2567, 0.1203]], "relaxed_in": "r²SCAN+U+rVV10 (U = 1.7 eV on Mn)", "starting_structure": "a calculated one from the Alexandria database"}, "values": {"magnetic_order": "ferrimagnetic", "kind_of_order_is_decided_in_this_method": false, "net_moment_μB_per_formula_unit": 5.0, "magnetisation_T": 0.092, "site_moments_μB": {"Mn1": -4.51, "Mn2": 4.5, "Cl1": 0.05, "Cl2": 0.05, "Cl5": 0.04, "Cl7": 0.05}, "list_of_orders": [{"order": "spins opposed in none of the Mn2–Mn2 pairs at 3.84 Å, half of the Mn1–Mn2 pairs at 6.53 Å and all of the Mn2–Mn2 pairs at 6.70 Å", "energy_meV_per_magnetic_atom": -0.4}, {"order": "spins opposed in none of the Mn2–Mn2 pairs at 3.84 Å, all of the Mn1–Mn2 pairs at 6.53 Å and all of the Mn2–Mn2 pairs at 6.70 Å", "energy_meV_per_magnetic_atom": -0.4}, {"order": "spins opposed in none of the Mn2–Mn2 pairs at 3.84 Å, none of the Mn1–Mn2 pairs at 6.53 Å and all of the Mn2–Mn2 pairs at 6.70 Å", "energy_meV_per_magnetic_atom": -0.3}, {"order": "the ground state's order (spins opposed in none of the Mn2–Mn2 pairs at 3.84 Å, all of the Mn1–Mn2 pairs at 6.53 Å and none of the Mn2–Mn2 pairs at 6.70 Å)", "energy_meV_per_magnetic_atom": -0.2}, {"order": "spins opposed in all of the Mn2–Mn2 pairs at 3.84 Å, none of the Mn1–Mn2 pairs at 6.53 Å and half of the Mn2–Mn2 pairs at 6.70 Å", "energy_meV_per_magnetic_atom": 0.0}, {"order": "parallel spins", "energy_meV_per_magnetic_atom": 0}]}, "ground_state": {"method": "r²SCAN+U+rVV10", "program": "dft", "energy_above_hull_meV_per_atom": 30}, "notes_on_the_results": {"notes": ["By their coarse meshes of k-points, the list's energies can be several meV off.", "The lowest orders that were compared lie within 1 meV per magnetic atom of each other, so in this method the crystal would order only below about 10 K, if at all, unless other pairs of spins couple more strongly.", "The magnetic order is undecided, since the lowest states are too close to rank with confidence. One of them has opposed spins and no net moment, and the values are for another. Spins are parallel out to 3.88 Å, and opposed in all of the Mn1–Mn2 pairs at 6.53 Å and in none of the Mn2–Mn2 pairs at 6.70 Å.", "No state is clearly lower than this one, of those found from 15 collinear starts. The list's distances and energies, per Mn, are from rougher runs with fewer k-points, on the structure relaxed from parallel spins. With the full k-points, and relaxed only where that promised a gain, this state lies 0.2 meV per Mn below parallel spins. Relaxing this order promised next to no gain, so its structure is the one to which the parallel start relaxed. In the rougher runs, an opposed order at +0.6 meV per Mn has a gap in r²SCAN+U+rVV10 that is 0.28 eV wider than parallel spins'. The list leaves out further states, from −0.1 up."]}}